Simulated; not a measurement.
{"formula": "Bi2Ta3S6", "space_group": "P6_3/mcm", "property": "band gap", "method": {"name": "HSE06, without phonons or spin–orbit coupling, but for the values that name the coupling", "program": "dft", "known_error": "In our tests HSE06 closed several narrow gaps, of up to 0.3 eV, and an optical one of 0.75 eV. A zero can also be false where the real crystal has a lower symmetry."}, "notes": ["The calculation keeps the crystal's symmetry, so it could miss a gap that needs orbitals or charges to order, or atoms to pair."], "structure": {"cell": {"a": 5.749, "c": 17.434}, "sites": [["Bi", "4d", "1/3", "2/3", 0], ["Ta", "6g", 0.3264, 0, 0.25], ["S", "4e", 0, 0, 0.1587], ["S", "8h", "1/3", "2/3", 0.1622]], "relaxed_in": "r²SCAN", "starting_structure": "a calculated one from the Materials Project"}, "values": {"band_gap_eV": 0.0, "band_gap_with_spin_orbit_eV": 0.0}, "ground_state": {"method": "r²SCAN", "program": "dft", "energy_above_hull_meV_per_atom": 0, "band_gap_eV": 0.0, "band_gap_with_spin_orbit_eV": 0.0, "magnetic_order": "none"}, "notes_on_the_results": {"notes": ["When HSE06 is made self-consistent with spin–orbit coupling, there is still no gap."]}, "run_times": {"this_property": ["HSE06 single point with band energies (22 atoms, 50 k-points, bands at 6 k-points): 5.4 min on 16 vCPUs (AMD EPYC).", "HSE06 single point (22 atoms, 50 k-points): 2.3 min on 16 vCPUs (AMD EPYC).", "r²SCAN+SOC single point with band energies (22 atoms, 72 k-points, with a search for the band edges over many further k-points): 20 s on 16 vCPUs (AMD EPYC).", "HSE06+SOC single point with band energies (22 atoms, 50 k-points, bands at 2 k-points): 1.7 h on 8 vCPUs (AMD EPYC).", "Together these used 16 vCPU-hours."]}}